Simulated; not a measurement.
{"formula": "K3NbSe4", "space_group": "Pnma", "property": "point defect", "of": {"defect": "Mo on Nb's site"}, "method": {"name": "r²SCAN+rVV10 supercell at one k-point, searched from several starting structures in PBEsol, corrected for its size, and set against HSE06's band edges", "program": "VASP 6.6.1, with our DFT code for the band edges and the permittivity, and pydefect 0.10.1 for the correction"}, "notes": ["Charges from +1 to −1 were calculated, in a supercell of 64 atoms whose images lie 13.6 Å apart. There, at one mean-value k-point, away from Γ, VASP relaxed twelve defect structures with PBEsol, and then, with r²SCAN+rVV10, the best at each charge that the defect held. A relaxation stops, often at its first step in the second functional, once it is predicted to gain under 4 meV more in the first or 8 meV in the second, and that gain is counted. One that runs out of steps may have up to 50 meV left. The size correction (after Kumagai and Oba) uses a static permittivity of 6.9 to 10.8 by axis.", "Where Mo has a partly filled d or f shell, its levels are less sure, since r²SCAN misplaces such a shell.", "Each charge's spin was chosen at a k-point that splits degenerate levels, and in PBEsol unless another came close there, so a higher one may be the true one. Only the nearest neighbours are listed, so longer bonds may be left out. HSE06 often makes so wide a gap too narrow, by a few tenths of an eV or, in the widest, by over 2 eV, so levels may lie further from one edge or both than is given, and one just inside the true gap may be missed. The edges' error also passes into the formation energies of charged states, and of those with a shallow or localised carrier.", "The remaining notes are on the crystal's structure and ground state.", "The gap in r²SCAN+rVV10 is typically 20 to 30% too narrow, by our tests."], "structure": {"cell": {"a": 9.597, "b": 11.005, "c": 9.659}, "sites": [["K", "4c", 0.1298, 0.25, 0.0886], ["K", "8d", 0.0562, 0.5457, 0.2923], ["Nb", "4c", 0.2122, 0.25, 0.5156], ["Se", "4c", 0.19, 0.25, 0.7624], ["Se", "4c", 0.4824, 0.25, 0.0848], ["Se", "8d", 0.1657, 0.5698, 0.9479]], "relaxed_in": "r²SCAN+rVV10", "starting_structure": "a calculated one from the Materials Project"}, "values": {"host_band_gap_eV": 2.66, "stable_charges": [1, 0, -1], "transition_levels": [{"charges": "+1/0", "above_valence_band_eV": 1.3, "below_conduction_band_eV": 1.36}, {"charges": "0/-1", "above_valence_band_eV": 2.08, "below_conduction_band_eV": 0.57}], "formation_energy_with_fermi_level_at_valence_band_top_eV": {"+1": -1.36, "0": -0.06, "-1": 2.02}, "formation_energy_with_fermi_level_in_mid_gap_eV": -0.06, "growth_for_these_energies": {"favours_the_defect": "most", "chemical_potentials_from_elements_at_0_K_eV": {"Mo": -0.66, "Nb": -2.72}, "in_equilibrium_with": ["solid K₃MoSe₄ (structure by analogy)"]}, "unpaired_electrons": {"+1": 0, "0": 1, "-1": 2}, "capture_of_a_carrier": {"charge_before": 1, "captures": "electron", "zero_phonon_line_eV": 1.36, "relaxation_energy_eV": 0.39, "mean_phonon_energy_meV": 23, "huang_rhys_factor": 17.4, "classical_barrier_to_nonradiative_capture_eV": 0.59, "emission_peak_if_radiative_eV": 0.96, "emission_width_at_300_K_eV": 0.35}}, "ground_state": {"method": "r²SCAN+rVV10", "program": "our DFT code", "energy_above_hull_meV_per_atom": 0, "magnetic_order": "none"}, "notes_on_the_results": {"notes": ["Aligned by the mean electrostatic potential, HSE06's valence-band top lies 0.25 eV below r²SCAN+rVV10's, and its conduction-band bottom 0.29 eV above r²SCAN+rVV10's, whose gap is 2.12 eV with the supercell's settings. Unless it is said below, a deep level stays put while those edges move, so its depth changes by that edge's shift.", "At a charge of +1, it has 4 Se at 2.32 Å, where Nb had 4 Se at 2.40 Å. At a charge of 0, with one unpaired electron and 89% of the atoms' spin on one Mo, it has 4 Se at 2.36 Å, where Nb had 4 Se at 2.40 Å. At a charge of −1, with two unpaired electrons and 86% of the atoms' spin on one Mo, it has 4 Se at 2.41 Å, where Nb had 4 Se at 2.40 Å.", "At a charge of +1 the defect can capture an electron from the conduction-band bottom, which frees 1.36 eV. The atoms then move, by 3.1 amu^½ Å in mass-weighted distance, and give 0.39 eV to phonons, so the emission peaks at 0.96 eV. Of that relaxation, 0.19 eV is the correction for the cell's size, mostly for the ions' polarisation beyond it. The motion and its forces are only those within the cell. By the forces that set off that motion, the phonons' mean energy is 23 meV, and so the Huang–Rhys factor is 17. That makes the band 0.22 eV wide at half its height in the cold, and 0.35 eV at 300 K. The two states' parabolas cross 0.59 eV up, which is the classical barrier to capture without light. Any error in HSE06's gap passes into these energies. Stiff modes rule the phonons' mean energy, so the Huang–Rhys factor is a lower bound. This isn't the light of a transition within Mo's own d or f shells, which wasn't calculated. In our tests in GaN, this method's emission peaks were 0.15 to 0.9 eV too low.", "With the Fermi level less than 1.36 eV above the valence-band top, or less than 0.64 eV below the conduction-band bottom, its energy is below zero, so it would form until it had pushed the Fermi level back. When neutral it costs about nothing, so it mixes freely with the host."], "on_the_method": {"known_error": "Twenty donors' levels were 0.15 eV from measured ones on average, but the seven deeper than 0.1 eV were 0.4 off and the worst 1.4; formation energies were 0.5 eV off for Schottky and Frenkel pairs, nearly all in halides, and a like calculation of neutral oxygen vacancies was 0.8 eV off."}}, "run_times": {"this_property": ["Our DFT code, r²SCAN single point (32 atoms, 8 k-points): 24 s on 4 vCPUs (AMD EPYC).", "Our DFT code, r²SCAN single point (32 atoms, 36 k-points): 13 s on 16 vCPUs (AMD EPYC).", "Our DFT code, r²SCAN single point with band energies, 2 runs (32 atoms): 9 s (3×3×3 k-mesh, bands at 4 k-points) and 27 s (8 k-points, bands at 46 k-points) on 16 vCPUs (AMD EPYC).", "Our DFT code, r²SCAN single point with band energies (32 atoms, 8 k-points, bands at 4 k-points): 27 s on 4 vCPUs (AMD EPYC).", "Our DFT code, HSE06 single point (32 atoms, 4 k-points): 3.0 min on 32 vCPUs (Intel Xeon).", "Our DFT code, r²SCAN DFPT Γ-point phonons, permittivity and Born charges with their ground state (32 atoms, 3×3×3 k-mesh, further k-points of its own for the field's response): 7.2 min on 16 vCPUs (Intel Xeon).", "pydefect, finite-size charge corrections, 12 runs: 3 s each on 4 vCPUs (AMD EPYC), summing to 36 s.", "Its runs, timed or not, include those on the perfect crystal, and any on an element, but not those behind its hull of competing phases."]}}